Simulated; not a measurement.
{"formula": "MgPd5P", "space_group": "P4/mmm", "property": "relaxed structure and formation energy", "method": {"name": "r²SCAN", "program": "dft", "known_error": "On alloys and other crystals with few anions or none in our tests, it missed measured formation enthalpies by 0.05 eV per atom and volumes by 1.5% on average."}, "notes": ["A learned potential took the relaxation's first steps, and DFT finished it. No distortion of lower symmetry was looked for, except any that an order of spins or orbitals brings, so the crystal may be unstable against one.", "The hull is built from a list of measured and predicted phases of these elements, in the same method. Most of those were relaxed by a learned potential and then loosely by DFT, which in a few left the potential's cell as it was.", "In our tests the cohesive energies of 22 transition metals missed by 0.4 eV per atom on average, and a compound carries its elements' errors in proportion.", "The states at the Fermi level are averaged over about 0.1 eV.", "A label such as Pd1 counts that element's sites, in the structure's order.", "Our list of phases has no other structure of this formula, so none was compared."], "structure": {"cell": {"a": 3.907, "c": 6.909}, "sites": [["Mg", "1a", 0, 0, 0], ["Pd", "1c", 0.5, 0.5, 0], ["Pd", "4i", 0, 0.5, 0.2962], ["P", "1d", 0.5, 0.5, 0.5]], "relaxed_in": "r²SCAN", "before_relaxation": {"source": "a calculated one from the Materials Project", "space_group": "P4/mmm", "cell": {"a": 3.909, "c": 6.921}, "sites": [["Mg", "1a", 0, 0, 0], ["Pd", "1c", 0.5, 0.5, 0], ["Pd", "4i", 0, 0.5, 0.2964], ["P", "1d", 0.5, 0.5, 0.5]]}}, "values": {"formation_energy_eV_per_atom": -0.608, "energy_above_hull_meV_per_atom": 0, "cohesive_energy_eV_per_atom": 4.26, "band_gap_eV": 0.0, "states_at_fermi_level_per_eV_per_atom": 0.26, "unenhanced_sommerfeld_coefficient_mJ_per_K2_per_mol_of_atoms": 0.6, "density_g_per_cm3": 9.25, "volume_Å3_per_atom": 15.07, "magnetic_order": "none", "dimensions_of_bonding": 3, "is_polar": false, "nearest_neighbours_Å": {"Pd–P": 2.41, "Mg–Pd": 2.76}, "neighbours": {"Mg": "12 Pd (4 at 2.76 and 8 at 2.83 Å) [cuboctahedron]", "Pd1": "4 Mg at 2.76 Å and 8 Pd at 2.83 Å [cuboctahedron]", "Pd2": "2 P at 2.41 Å (108° apart), 7 Pd (4 at 2.76, 1 at 2.82 and 2 at 2.83 Å) and 2 Mg at 2.83 Å", "P": "8 Pd at 2.41 Å [PPd₈ cube]"}, "shortest_distances_of_other_pairs_Å": {"Mg–Mg": 3.91}, "lowest_mixture_of_other_formulas": [{"formula": "Mg2Pd21P6", "space_group": "Fm-3m", "share_of_atoms": 0.691, "formation_energy_eV_per_atom": -0.562, "structure_is_from": "Alexandria"}, {"formula": "MgPd2", "space_group": "Pnma", "share_of_atoms": 0.214, "formation_energy_eV_per_atom": -0.587, "structure_is_from": "the Materials Project"}, {"formula": "MgPd3", "space_group": "I4/mmm", "share_of_atoms": 0.095, "formation_energy_eV_per_atom": -0.471, "structure_is_from": "the Materials Project"}], "energy_above_that_mixture_meV_per_atom": -49}, "notes_on_the_results": {"notes": ["The formation energy is relative to hcp Mg, fcc Pd (ferromagnetic in r²SCAN, unlike the real metal; the moments lower it by about 10 meV per atom) and black P (measured enthalpies start from red P or else from white P, which lies higher).", "The relaxed crystal is itself among the listed phases, one from the Materials Project, and the Materials Project or the COD lists a sample in its space group.", "No lower state came from starting with parallel spins."]}, "run_times": {"relaxation_and_ground_state": ["r²SCAN single point, 5 runs (7 atoms): from 4 s (294 k-points, light settings) to 18 s (294 k-points, spin-polarised, light settings) on 4 vCPUs, summing to 59 s.", "r²SCAN relaxation (7 atoms, 384 k-points, 5 steps): 43 s on 4 vCPUs (Intel Xeon).", "r²SCAN single point with band energies (7 atoms, 392 k-points, bands at 205 k-points): 20 s on 4 vCPUs (Intel Xeon).", "Together these used 8.1 vCPU-minutes."]}}